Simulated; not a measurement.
{"material": "amorphous Hf₅₇Al₃₁Zr₁₂ oxide", "family": "amorphous high-κ oxides", "design": {"base": "Hf", "second": "Zr", "second_percent": 12, "third": "Al", "third_percent": 31, "fourth": null, "fourth_percent": 0, "nitrogen": 0}, "nominal_atomic_percent": {"Al": 10.9, "Hf": 20.04, "O": 64.85, "Zr": 4.22}, "method": "One cell of this glass, which learned potentials quenched from the melt and DFT then relaxed. One cell's values scatter about the glass's. Springs kept the hot anions from pairing. So fast a quench leaves more disorder than a real glass has, and the composition may really crystallise or unmix. VASP then calculated the cells in r²SCAN+rVV10 at one k-point, without spin. A cell counts as relaxed if no force is over 0.15 eV/Å. A learned potential proposes how the ions follow a strain or a field, and directions in which it slides are pinned. That can leave one cell's modulus a fifth too high. The moduli are Voigt's averages, an upper bound. Neighbours are counted within 1.32 times the cation's usual distance to its three nearest anions, and their means are over the cations. The mean bond length averages each kind of bond's median. The formation energy is from the elements' crystals and molecules, whose runs had their own cutoff and k-meshes, with no correction. The electrons' responses are plain r²SCAN's. The spectrum is of independent electrons on a finer mesh, with the empty bands raised by HSE06's shift. Tauc's line is fitted where α is 30,000 to 200,000 per cm, and no gap is given where it ends well below the cells' lowest transitions. The index is at 633 nm, from ε∞ in a finite field, with that spectrum's dispersion.", "check_against_measurements": {"summary": "Against measurements on dense films and bulk glasses of oxides and oxynitrides, this method's mean error, and its root-mean-square error in a change, were: density 1% low and 5% (45 cases); Young's modulus 18% low and 21% (29 cases); index 1% high and 3% (34 cases); dielectric constant κ 3% low and 37% (76 cases); Tauc gap 13% low and 23% (31 cases, and 1 with no value). Over amorphous materials of all sorts, they were 1% high and 2% for 50 bond lengths, and 1% high and 13% for 53 coordination numbers. No formation energy or thermal conductivity was compared.", "properties": {"density": {"bar": "met", "least_change_taken_as_resolved": "12%"}, "Young's modulus": {"bar": "missed, with an error in a change of 21% (23% among films), against a bar of 11% and 64% for predicting no change", "least_change_taken_as_resolved": "26%"}, "refractive index": {"bar": "missed, with an error in a change of 4.1% among films, against a bar of 3.5% and 19% for predicting no change", "least_change_taken_as_resolved": "7%"}, "dielectric constant κ": {"bar": "missed, with an error in a change of 37% (45% among films), against a bar of 15% and 90% for predicting no change", "least_change_taken_as_resolved": "57%"}, "Tauc gap": {"bar": "missed, with an error in a change of 23%, against a bar of 9% and 39% for predicting no change", "least_change_taken_as_resolved": "26%"}, "mean bond length": {"bar": "missed, with an error in a change of 2.7% among films, against a bar of 2% and 22% for predicting no change", "least_change_taken_as_resolved": "4%"}, "mean coordination number": {"bar": "missed, with an error in a change of 13% (15% among films), against a bar of 10% and 69% for predicting no change", "least_change_taken_as_resolved": "17%"}}}, "atoms_in_the_cell": {"Al": 10, "Hf": 20, "O": 63, "Zr": 4}, "density_g_per_cm3": 7.564, "youngs_modulus_gpa": 128.501, "mean_coordination": 5.971, "mean_bond_length_angstrom": 2.048, "formation_energy_ev_per_atom": -3.573, "static_dielectric_constant": 17.667, "refractive_index": 2.01, "tauc_gap_ev": 5.304, "bulk_modulus_gpa": 116.835, "shear_modulus_gpa": 48.797, "electronic_dielectric_constant": 3.931, "hse06_gap_between_levels_at_gamma_ev": 5.115, "failures": [], "structure_from_the_learned_potential": {"cubic_cell_side_angstrom": 10.488, "positions_angstrom": {"Al": [[2.692, 5.181, 5.353], [1.408, 1.057, 9.565], [2.56, 7.309, 7.02], [3.932, 9.877, 0.595], [10.095, 6.146, 5.94], [6.52, 10.29, 5.047], [10.174, 8.507, 7.711], [9.226, 5.837, 9.033], [8.919, 7.964, 0.749], [1.019, 9.426, 1.369]], "Hf": [[0.468, 4.083, 0.69], [1.604, 4.163, 8.064], [4.585, 5.201, 9.383], [0.528, 6.843, 2.727], [2.068, 7.164, 9.981], [9.173, 0.858, 1.288], [7.925, 3.638, 6.486], [3.04, 4.723, 2.518], [5.689, 7.374, 6.494], [6.435, 9.754, 1.858], [6.061, 2.368, 3.2], [6.229, 7.615, 9.799], [7.808, 7.404, 4.018], [3.949, 2.519, 0.394], [3.832, 7.833, 3.755], [8.82, 3.991, 3.224], [1.908, 2.236, 5.438], [7.556, 3.562, 10.185], [5.947, 5.63, 2.007], [0.884, 9.729, 4.464]], "O": [[7.119, 3.63, 1.749], [8.116, 1.636, 10.139], [4.215, 7.05, 10.183], [1.321, 8.024, 8.27], [9.17, 9.809, 8.393], [8.237, 4.517, 8.324], [1.053, 0.456, 7.994], [2.478, 8.952, 0.384], [8.222, 9.574, 0.749], [2.382, 8.521, 5.525], [3.866, 6.47, 5.873], [3.124, 0.815, 10.16], [3.339, 3.471, 9.008], [9.76, 2.722, 1.81], [0.167, 1.165, 5.004], [4.909, 4.077, 3.236], [5.512, 1.157, 4.627], [9.114, 4.779, 0.2], [7.559, 7.033, 5.919], [6.552, 8.657, 8.064], [10.377, 10.139, 2.651], [3.877, 8.446, 7.607], [5.025, 1.38, 1.596], [3.111, 1.483, 6.892], [5.976, 3.718, 6.519], [6.63, 7.641, 1.453], [7.583, 5.541, 3.236], [5.557, 9.6, 10.404], [5.381, 0.71, 7.576], [10.343, 9.356, 6.148], [2.294, 3.107, 1.431], [10.095, 7.237, 4.553], [5.14, 9.166, 5.414], [0.262, 7.909, 0.664], [5.772, 6.228, 8.151], [2.331, 3.745, 4.206], [0.562, 2.919, 6.84], [9.612, 6.818, 7.509], [1.775, 8.549, 2.879], [6.418, 5.518, 10.472], [3.089, 3.882, 6.544], [9.104, 7.374, 2.363], [8.31, 1.968, 7.46], [7.721, 10.381, 6.279], [0.468, 0.304, 0.332], [5.653, 3.098, 9.401], [2.875, 5.941, 8.422], [7.224, 9.316, 3.728], [8.351, 7.225, 9.773], [7.713, 2.859, 4.442], [0.543, 5.427, 9.331], [4.431, 9.324, 2.327], [5.718, 7.09, 4.115], [9.275, 4.697, 5.32], [2.55, 0.389, 4.702], [7.457, 0.985, 2.395], [1.763, 5.778, 1.101], [0.117, 4.872, 2.725], [4.12, 6.495, 2.289], [2.298, 6.21, 3.865], [1.321, 5.789, 6.395], [0.913, 2.803, 9.607], [4.35, 4.488, 0.837]], "Zr": [[7.257, 0.049, 8.245], [4.693, 2.615, 7.492], [9.93, 0.823, 6.904], [3.648, 10.058, 6.461]]}}, "structure_relaxed_by_dft": {"cubic_cell_side_angstrom": 10.46, "positions_angstrom": {"Al": [[2.687, 5.16, 5.331], [1.413, 1.044, 9.513], [2.543, 7.276, 7.004], [3.932, 9.858, 0.586], [10.072, 6.161, 5.916], [6.507, 10.271, 5.072], [10.128, 8.487, 7.724], [9.207, 5.82, 9.015], [8.885, 7.94, 0.754], [1.026, 9.402, 1.362]], "Hf": [[0.476, 4.064, 0.676], [1.595, 4.138, 8.028], [4.576, 5.183, 9.35], [0.539, 6.824, 2.702], [2.074, 7.147, 9.951], [9.154, 0.846, 1.276], [7.909, 3.65, 6.456], [3.033, 4.699, 2.505], [5.682, 7.355, 6.483], [6.42, 9.746, 1.862], [6.047, 2.366, 3.204], [6.217, 7.597, 9.763], [7.778, 7.392, 3.996], [3.961, 2.507, 0.379], [3.809, 7.815, 3.745], [8.801, 3.984, 3.201], [1.894, 2.206, 5.409], [7.531, 3.565, 10.156], [5.928, 5.623, 2.009], [0.844, 9.657, 4.464]], "O": [[7.098, 3.619, 1.749], [8.054, 1.617, 10.103], [4.207, 7.03, 10.16], [1.306, 7.995, 8.254], [9.136, 9.796, 8.409], [8.216, 4.505, 8.313], [1.055, 0.429, 7.945], [2.482, 8.933, 0.383], [8.189, 9.549, 0.743], [2.361, 8.475, 5.515], [3.866, 6.447, 5.85], [3.127, 0.812, 10.109], [3.329, 3.449, 8.979], [9.733, 2.712, 1.78], [0.152, 1.132, 4.976], [4.89, 4.066, 3.244], [5.495, 1.168, 4.646], [9.088, 4.781, 0.217], [7.552, 7.003, 5.901], [6.53, 8.645, 8.04], [10.338, 10.091, 2.633], [3.853, 8.408, 7.604], [5.019, 1.359, 1.604], [3.091, 1.48, 6.876], [5.963, 3.758, 6.515], [6.628, 7.625, 1.452], [7.571, 5.527, 3.219], [5.557, 9.593, 10.361], [5.363, 0.701, 7.558], [10.285, 9.31, 6.155], [2.293, 3.088, 1.407], [10.12, 7.266, 4.537], [5.129, 9.137, 5.411], [0.264, 7.884, 0.664], [5.768, 6.218, 8.137], [2.311, 3.725, 4.185], [0.535, 2.904, 6.799], [9.584, 6.797, 7.494], [1.79, 8.526, 2.865], [6.405, 5.501, 10.443], [3.078, 3.86, 6.513], [9.081, 7.357, 2.363], [8.267, 1.986, 7.449], [7.719, 10.376, 6.287], [0.479, 0.304, 0.322], [5.637, 3.087, 9.381], [2.867, 5.911, 8.397], [7.188, 9.306, 3.736], [8.336, 7.209, 9.743], [7.69, 2.865, 4.438], [0.541, 5.4, 9.303], [4.421, 9.3, 2.314], [5.711, 7.07, 4.071], [9.261, 4.713, 5.289], [2.527, 0.358, 4.693], [7.452, 0.992, 2.402], [1.765, 5.76, 1.086], [0.124, 4.857, 2.705], [4.101, 6.481, 2.281], [2.289, 6.186, 3.853], [1.322, 5.774, 6.378], [0.907, 2.783, 9.559], [4.35, 4.468, 0.836]], "Zr": [[7.229, 0.083, 8.286], [4.683, 2.605, 7.455], [9.873, 0.815, 6.878], [3.614, 10.022, 6.452]]}}, "run_times": ["melt and quench on the learned potential PET-MAD-S 1.6 (with VASP's single points, to correct its pressure), 6 runs (97 to 102 atoms): 7,576 to 8,475 s each on 4 vCPUs (AMD EPYC).", "r²SCAN+rVV10 relaxation in VASP, 6 runs (97 to 102 atoms): 282 to 1,108 s each on 16 vCPUs (AMD EPYC, Intel Xeon).", "r²SCAN response to a field in VASP, 4 runs (97 to 102 atoms): 874 to 1,851 s each on 16 vCPUs (AMD EPYC, Intel Xeon).", "r²SCAN+rVV10 force constants in VASP, 4 runs (97 to 102 atoms): 512 to 4,314 s each on 16 vCPUs (AMD EPYC, Intel Xeon).", "r²SCAN+rVV10 elastic constants in VASP, 6 runs (97 to 102 atoms): 916 to 1,332 s each on 16 vCPUs (AMD EPYC, Intel Xeon).", "HSE06 levels in VASP, 4 runs (97 to 102 atoms): 140 to 232 s each on 16 vCPUs (AMD EPYC, Intel Xeon).", "r²SCAN optical spectrum in VASP, 4 runs (97 to 102 atoms): 481 to 895 s each on 16 vCPUs (AMD EPYC)."]}